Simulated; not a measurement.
{"formula": "Pd5Al2", "space_group": "Ibam", "property": "relaxed structure and formation energy", "method": {"name": "r²SCAN", "program": "dft", "known_error": "On alloys and other crystals with few anions or none in our tests, it missed measured formation enthalpies by 0.05 eV per atom and volumes by 1.5% on average. Its competing phases and elements may have used any of our builds. Put on one zero, their energies agreed within 0.13 meV per atom in nine of ten, but about one magnetic run in fifty ended in another state."}, "notes": ["A learned potential took the relaxation's first steps, and DFT finished it. No distortion of lower symmetry was looked for, except any that an order of spins or orbitals brings, so the crystal may be unstable against one.", "The hull is built from a list of measured and predicted phases of these elements, in the same method. Most of those were relaxed by a learned potential and then loosely by DFT, which in a few left the potential's cell as it was.", "In our tests the cohesive energies of 22 transition metals missed by 0.4 eV per atom on average, and a compound carries its elements' errors in proportion.", "The states at the Fermi level are averaged over about 0.1 eV.", "A label such as Pd1 counts that element's sites, in the structure's order.", "The formation energy is relative to fcc Pd (ferromagnetic in r²SCAN, unlike the real metal; the moments lower that metal by about 10 meV per Pd atom) and fcc Al."], "structure": {"cell": {"a": 6.183, "b": 12.155, "c": 5.488}, "sites": [["Pd", "4a", 0, 0, 0.25], ["Pd", "8g", 0, 0.2304, 0.25], ["Pd", "8j", 0.1597, 0.4136, 0], ["Al", "8j", 0.2314, 0.6239, 0]], "relaxed_in": "r²SCAN", "before_relaxation": {"source": "a calculated one from the Alexandria database", "space_group": "Ibam", "cell": {"a": 6.222, "b": 12.286, "c": 5.549}, "sites": [["Pd", "4a", 0, 0, 0.25], ["Pd", "8g", 0, 0.2305, 0.25], ["Pd", "8j", 0.1602, 0.4132, 0], ["Al", "8j", 0.2318, 0.6235, 0]]}}, "values": {"formation_energy_eV_per_atom": -0.695, "energy_above_hull_meV_per_atom": 36, "cohesive_energy_eV_per_atom": 4.65, "band_gap_eV": 0.0, "states_at_fermi_level_per_eV_per_atom": 0.32, "unenhanced_sommerfeld_coefficient_mJ_per_K2_per_mol_of_atoms": 0.74, "density_g_per_cm3": 9.44, "volume_Å3_per_atom": 14.73, "magnetic_order": "none", "dimensions_of_bonding": 3, "is_polar": false, "nearest_neighbours_Å": {"Pd–Al": 2.46}, "neighbours": {"Pd1": "4 Al at 2.63 Å and 8 Pd (4 at 2.72, 2 at 2.74 and 2 at 2.80 Å) [cuboctahedron]", "Pd2": "4 Al (2 at 2.51 and 2 at 2.66 Å) and 9 Pd at 2.74 to 3.13 Å", "Pd3": "4 Al (1 at 2.46, 1 at 2.59 and 2 at 2.82 Å) and 7 Pd at 2.72 to 3.06 Å", "Al": "10 Pd at 2.46 to 2.82 Å"}, "shortest_distances_of_other_pairs_Å": {"Al–Al": 3.96}, "lowest_mixture_of_other_formulas": [{"formula": "Pd13Al5", "space_group": "C2/m", "share_of_atoms": 0.857, "formation_energy_eV_per_atom": -0.714, "structure_is_by_analogy": true}, {"formula": "Pd2Al", "space_group": "Pnma", "share_of_atoms": 0.143, "formation_energy_eV_per_atom": -0.828, "structure_is_from": "the Materials Project"}], "energy_above_that_mixture_meV_per_atom": 35}, "notes_on_the_results": {"notes": ["The crystal lies 36 meV per atom above another structure of this formula, one built by analogy with a form of Pd₅Ga₂, in space group Pnma. That structure has a formation energy of −0.731 eV per atom and 14.5 Å³ per atom, and is listed with 28 atoms in its primitive cell. On its own mesh of k-points, that structure's gap is zero in r²SCAN.", "No lower state came from starting with parallel spins."]}, "run_times": {"relaxation_and_ground_state": ["The learned potential PET-MAD, first guess at the structure, which DFT may not use (14 atoms): 14 s on 4 vCPUs (Intel Xeon).", "r²SCAN single point, 4 runs (14 atoms): from 12 s (147 k-points, light settings) to 21 s (147 k-points, spin-polarised, light settings) on 4 vCPUs (Intel Xeon 6975P-C), summing to 67 s.", "r²SCAN single point (14 atoms, 432 k-points): 7 s on 16 vCPUs (AMD EPYC).", "r²SCAN relaxation, 2 runs (14 atoms): 32 s (200 k-points, 7 steps) and 53 s (432 k-points, 5 steps) on 4 vCPUs (Intel Xeon 6975P-C).", "r²SCAN single point with band energies (14 atoms, 240 k-points, bands at 171 k-points): 1.7 min on 4 vCPUs (Intel Xeon).", "Together these used 20 vCPU-minutes."]}}